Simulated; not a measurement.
{"formula": "Ca10(PO4)6Te", "space_group": "P-3", "property": "spin–orbit splittings at the band edges", "method": {"name": "r²SCAN with spin–orbit coupling", "program": "dft", "known_error": "In our tests on 11 semiconductors with no atom heavier than tellurium, r²SCAN's split-off energies were typically 5% under the measured ones (in Carrier and Wei, arXiv:cond-mat/0403409), while its gaps are usually too narrow, and its spin splittings have had only one test against measurement (Sakano et al., arXiv:1205.3005)."}, "notes": ["The bands, and so the gap, were made self-consistent with spin–orbit coupling, with no atom moved.", "The crystal has an inversion, which with time reversal keeps every level twofold, so no band's spins are split.", "The remaining notes are on the crystal's structure and ground state.", "The gap in r²SCAN is typically 20 to 30% too narrow, by our tests.", "With spin–orbit coupling a gap in r²SCAN is usually too narrow, so it needn't be nearer the real one than the gap without."], "caution": "The crystal's structure or ground state is in some doubt; see the notes after the results.", "values": {"r²SCAN_gap_without_the_coupling_eV": 3.93, "r²SCAN_gap_with_the_coupling_eV": 3.75, "valence_top_at": "A", "conduction_bottom_at": "Γ", "valence_spin_splitting_meV": 0, "valence_spin_splitting_coefficient_α_eV_Å": 0, "conduction_spin_splitting_meV": 0, "conduction_spin_splitting_coefficient_α_eV_Å": 0}, "structure": {"cell": {"a": 9.58, "c": 6.847}, "sites": [["Ca", "2d", "1/3", "2/3", 0.0098], ["Ca", "2d", "1/3", "2/3", 0.5187], ["Ca", "6g", 0.0176, 0.273, 0.7398], ["P", "6g", 0.0302, 0.4024, 0.2476], ["O", "6g", 0.0735, 0.3096, 0.3977], ["O", "6g", 0.0965, 0.3964, 0.0461], ["O", "6g", 0.1171, 0.5838, 0.3031], ["O", "6g", 0.1548, 0.6706, 0.7523], ["Te", "1a", 0, 0, 0]], "relaxed_in": "r²SCAN", "starting_structure": "a guess, made by putting other elements into another crystal's structure, and relaxing or resizing it with learned potentials"}, "ground_state": {"method": "r²SCAN", "program": "dft", "energy_above_hull_meV_per_atom": 0, "magnetic_order": "none"}, "notes_on_the_results": {"notes": ["Without the coupling, the valence edge at A has three levels within 721 meV. With it, the second pair of levels there lies 281 meV lower than the first, and the third 1.03 eV lower. The closest fit to one threefold level has a split-off energy of 573 meV. That doesn't count as a value, since levels so far apart may be unrelated, and fit by chance.", "Without the coupling, the conduction edge isn't a threefold level that lies clear of the other bands, so it gets no split-off energy.", "The remaining notes are on the crystal's structure and ground state.", "The ground state's band edges weren't searched for again with spin–orbit coupling, so its gap with that may be too wide."]}, "run_times": {"this_property": ["r²SCAN+SOC single point with band energies (41 atoms, 24 k-points, with a search for the band edges over many further k-points): 44 s on 16 vCPUs (AMD EPYC)."]}}